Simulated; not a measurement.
{"formula": "Nb2CS2", "space_group": "R-3m", "property": "Raman spectrum", "method": {"name": "harmonic modes at Γ, from force constants by displacements in r²SCAN+rVV10", "program": "The DFT code, with our own scripts for the modes and their symmetries", "known_error": "In our tests on 8 metals, half of 23 measured Raman lines were met within 2.1%, but three were 13 to 15% off."}, "notes": ["The lines' areas aren't calculated.", "The k-points can move a metal's low modes far: in our tests a denser mesh raised one by half in one metal, and made a large imaginary one real in another."], "caution": "Some of these results are doubtful; see the notes after them.", "structure": {"cell": {"a": 3.283, "c": 25.682}, "sites": [["Nb", "6c", 0, 0, 0.3797], ["C", "3a", 0, 0, 0], ["S", "6c", 0, 0, 0.2241]], "relaxed_in": "r²SCAN+rVV10", "starting_structure": "a calculated one from the Materials Project"}, "values": {"lines_allowed_by_symmetry": 4, "strongest_line_cm-1": null, "strongest_line_percent_of_area": null, "strongest_line_efficiency_1e-9_per_cm_per_sr": null, "total_efficiency_1e-9_per_cm_per_sr": null, "lines": [{"frequency_cm-1": 142, "symmetry": "Eg", "kinetic_energy_and_motion": "Nb 77%, S 23%"}, {"frequency_cm-1": 226, "symmetry": "A1g", "kinetic_energy_and_motion": "Nb 63%, S 37%"}, {"frequency_cm-1": 236, "symmetry": "Eg", "kinetic_energy_and_motion": "S 77%, Nb 23%"}, {"frequency_cm-1": 410, "symmetry": "A1g", "kinetic_energy_and_motion": "S 63%, Nb 37%"}], "optical_modes_by_where_symmetry_allows_them": {"Raman": "2A1g + 2Eg", "infrared": "2A2u + 2Eu"}}, "ground_state": {"method": "r²SCAN+rVV10", "program": "dft", "energy_above_hull_meV_per_atom": 36, "magnetic_order": "none"}, "notes_on_the_results": {"notes": ["In r²SCAN+rVV10 the crystal has no gap, so any laser would be in resonance.", "A separate calculation of its harmonic spectrum, by frozen waves, found no imaginary mode at its own wavevectors."]}, "run_times": {"this_property": ["r²SCAN+rVV10 finite-difference Γ-point phonons with their ground state (5 atoms, 1,250 k-points): 79 s on 16 vCPUs (AMD EPYC)."]}}